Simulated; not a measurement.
{"material": "AlN with Y on 8.33% of the cation sites, as a (0001) film at -2% biaxial strain", "series": ["AlN with 4 X on cation sites, in a cell of 48 formula units, as a film at -2% strain: the element X changes", "AlN with 4 Y on cation sites, in a cell of 48 formula units, as a film: the strain changes", "Wurtzites with 4 Y on cation sites, in a cell of 48 formula units, as a film at -2% strain: the host changes", "AlN with n Y on cation sites, in a cell of 48 formula units, as a film at -2% strain: the number n changes"], "method": "Plane-wave PAW DFT in our DFT code, with static nuclei, in a neutral periodic cell of 48 formula units, Al44Y4N48. Structures were searched with the learned potential PET-MAD, which also proposed the steps, and relaxed on r²SCAN+rVV10's forces at the k-point (¼, ¼, ¼). Values in r²SCAN, PBEsol and LDA are each relaxed again in that functional, on its own lattice, and HSE06's are single points on the r²SCAN+rVV10 structures. Energies, gaps and charges are taken on four k-points that include Γ, after a search for lower electronic states, which also tries spin in the main method, and in the others if the gap is narrow. A gap is between the last filled and the first empty level there, a defect's included. The smooth cutoff is centred at 570 eV, or 510 eV in HSE06. The film is a bulk cell with no surfaces, whose plane is held at this strain from the same composition's stress-free wurtzite phase (positive is tensile). Its height is free. The cations are in one fixed quasi-random arrangement. Coordinations are Hoppe's effective ones, with their weighted bond lengths. The layered structure is the wurtzite's own cell, relaxed with each column's mean buckling held at zero, so it needn't be a minimum. Two cells' levels are lined up by the mean electrostatic potential at their N atoms. There is no vibrational, surface or interface energy.", "known_errors": ["The checks against measurements give mean differences, for r²SCAN+rVV10 unless another method is named. Our marks were set beforehand. A value's is in brackets, and changes between compositions or stresses have to be within 50% of their size, with 80% going the right way.", "The lattice constant a, against AlScN and GaScN films: 0.8% off on 13 values (mark 1%); the changes are 31% off; 9 of 9 go the right way. This met our marks.", "The ratio c/a, against AlScN, AlBN, GaScN and ZnMgO films: 0.9% off on 20 values (mark 1.5%); the changes are 33% off; 12 of 12 go the right way. This met our marks.", "The HSE06 gap, against AlScN, AlBN, AlYN and ZnMgO films: 12% off on 13 values (mark 10%); the changes are 39% off; 7 of 8 go the right way. This missed our marks.", "The dopant's share past which rock salt is lower than wurtzite, against where it first appears in films: 33% off on 4 values (mark 25%). This missed our marks. It's 49% against 35 to 40% in AlScN, 37% against 58% in ZnMgO, and 19% against 30% in AlCrN.", "Other dopants weren't checked, nor the effects of vacancies or strain.", "VASP's r²SCAN+rVV10 differs by 1% on 7 energies (of 339 meV per formula unit on average).", "In undoped crystals, on 33 energies (of 350 meV per formula unit on average), the differences from the RPA are 3% for r²SCAN+rVV10, 5% for r²SCAN, 9% for PBEsol, 6% for LDA and 4% for HSE06.", "A doped cell's stress-free phases are searched twice, the second time harder. So a lower form may remain.", "Another quasi-random arrangement of the dopants changed 36 energies between phases by 5% on average, and 27 meV per formula unit at most."], "energy_over_the_wurtzite_phase_meV_per_formula_unit": {"layered hexagonal (held flat)": {"r²SCAN+rVV10": 567.6, "r²SCAN": 567.0, "PBEsol": 524.8, "LDA": 540.9, "HSE06": 558.3, "methods_agree_on_the_sign": "yes"}}, "lowest_of_these": {"r²SCAN+rVV10": "wurtzite", "r²SCAN": "wurtzite", "PBEsol": "wurtzite", "LDA": "wurtzite", "HSE06": "wurtzite"}, "changes": {"from": "AlN with Y on 8.33% of the cation sites, as a (0001) film at 0% biaxial strain", "the layered hexagonal (held flat) phase's energy over the wurtzite phase's, in meV per formula unit": {"r²SCAN+rVV10": 159.6, "r²SCAN": 154.9, "PBEsol": 158.3, "LDA": 166.0, "HSE06": 156.8, "methods_agree_on_the_sign": "yes"}, "the wurtzite phase's gap, in eV": {"r²SCAN+rVV10": 0.13, "r²SCAN": 0.13, "PBEsol": 0.12, "LDA": 0.11, "HSE06": 0.14, "methods_agree_on_the_sign": "yes"}, "the wurtzite phase's last filled and first empty levels, in eV": {"HSE06": [-0.02, 0.12]}}, "phases": {"wurtzite": {"search": "PET-MAD relaxed 17 starts, of which 17 kept this phase, and r²SCAN+rVV10 refined 1.", "r²SCAN+rVV10": {"a_A": 3.103, "c_A": 5.09, "c_over_a": 1.64, "mean_u": 0.378, "least_and_most_buckling_of_a_column_A": [0.46, 0.69], "volume_per_cation_site_A3": 21.22, "by_element": {"Al": {"coordination": 4.0, "bond_A": 1.881, "bader_charge_e": 2.5}, "Y": {"coordination": 4.0, "bond_A": 2.168, "bader_charge_e": 1.96}, "N": {"coordination": 3.8, "bond_A": 1.888, "bader_charge_e": -2.45}}, "mean_stress_in_the_plane_GPa": -8.9}, "r²SCAN": {"a_A": 3.107, "c_A": 5.096}, "PBEsol": {"a_A": 3.111, "c_A": 5.099}, "LDA": {"a_A": 3.086, "c_A": 5.059}, "gap_eV": {"r²SCAN+rVV10": 4.31, "r²SCAN": 4.33, "PBEsol": 3.62, "LDA": 3.83, "HSE06": 5.1}}, "layered hexagonal (held flat)": {"r²SCAN+rVV10": {"a_A": 3.103, "c_A": 4.668, "c_over_a": 1.504, "mean_u": 0.5, "least_and_most_buckling_of_a_column_A": [0.0, 0.0], "volume_per_cation_site_A3": 19.46, "by_element": {"Al": {"coordination": 3.2, "bond_A": 1.783, "bader_charge_e": 2.52}, "Y": {"coordination": 4.1, "bond_A": 2.115, "bader_charge_e": 1.93}, "N": {"coordination": 3.1, "bond_A": 1.786, "bader_charge_e": -2.47}}, "mean_stress_in_the_plane_GPa": -44.4}, "r²SCAN": {"a_A": 3.107, "c_A": 4.705}, "PBEsol": {"a_A": 3.111, "c_A": 4.637}, "LDA": {"a_A": 3.086, "c_A": 4.579}, "gap_eV": {"r²SCAN+rVV10": 3.26, "r²SCAN": 3.35, "PBEsol": 2.69, "LDA": 2.63, "HSE06": 3.95}, "last_filled_and_first_empty_levels'_shifts_from_the_wurtzite_phase_eV": {"HSE06": [1.13, -0.01]}}}, "r²SCAN+rVV10_structure_of_the_wurtzite_phase": {"cell_A": [[9.309, 0.0, 0.0], [0.0, 10.749, 0.0], [0.0, 0.0, 10.179]], "fractional_positions": {"Al": "0.9984 0.0026 0.0000; 0.1647 0.2508 0.9987; 0.0017 0.1674 0.2498; 0.1578 0.4154 0.2461; 0.9937 0.9990 0.4994; 0.1589 0.2520 0.4987; 0.9995 0.1669 0.7488; 0.1614 0.4179 0.7550; 0.9977 0.5010 0.9996; 0.1638 0.7498 0.0009; 0.0029 0.6678 0.2491; 0.1599 0.9165 0.2443; 0.9925 0.4981 0.5009; 0.1585 0.7543 0.4988; 0.0015 0.6651 0.7499; 0.1610 0.9153 0.7576; 0.3320 0.0005 0.0007; 0.5007 0.2463 0.0083; 0.3292 0.1725 0.2458; 0.5073 0.4083 0.2457; 0.5075 0.2449 0.4917; 0.3301 0.1602 0.7546; 0.3299 0.5029 0.0113; 0.4962 0.7524 0.9939; 0.3282 0.6789 0.2472; 0.5010 0.9210 0.2421; 0.5060 0.7542 0.5085; 0.3267 0.6717 0.7541; 0.5012 0.9166 0.7575; 0.6689 0.0011 0.9986; 0.8336 0.2494 0.9991; 0.6709 0.1633 0.2493; 0.8372 0.4107 0.2509; 0.6755 0.9958 0.4979; 0.8334 0.2481 0.4986; 0.6682 0.1577 0.7463; 0.8392 0.4150 0.7512; 0.6704 0.4977 0.0039; 0.8383 0.7534 0.9953; 0.8396 0.9213 0.2483; 0.6785 0.4971 0.5057; 0.8369 0.7502 0.5083; 0.6718 0.6694 0.7501; 0.8362 0.9173 0.7506", "Y": "0.3351 0.0001 0.4959; 0.5001 0.4080 0.7559; 0.3311 0.5023 0.4827; 0.6653 0.6718 0.2525", "N": "0.0005 0.0060 0.1852; 0.1638 0.2519 0.1836; 0.9980 0.1631 0.4388; 0.1375 0.4075 0.4276; 0.0004 0.0014 0.6883; 0.1676 0.2506 0.6896; 0.9997 0.1675 0.9358; 0.1657 0.4178 0.9438; 0.9963 0.5024 0.1858; 0.1629 0.7507 0.1854; 0.9976 0.6630 0.4392; 0.1418 0.9109 0.4274; 0.0000 0.4990 0.6889; 0.1627 0.7537 0.6880; 0.0009 0.6655 0.9358; 0.1634 0.9165 0.9445; 0.3295 0.0040 0.1939; 0.5022 0.2421 0.1914; 0.3299 0.1925 0.4278; 0.5289 0.4069 0.4342; 0.3293 0.9936 0.7128; 0.4977 0.2198 0.6748; 0.3333 0.1690 0.9419; 0.4967 0.4163 0.9699; 0.3328 0.5029 0.2062; 0.4787 0.7631 0.1736; 0.3345 0.6990 0.4320; 0.5272 0.9070 0.4254; 0.3141 0.5104 0.6974; 0.4984 0.7507 0.6967; 0.3298 0.6669 0.9409; 0.5017 0.9200 0.9418; 0.6709 0.9997 0.1845; 0.8360 0.2466 0.1874; 0.6726 0.1597 0.4358; 0.8346 0.4128 0.4380; 0.6687 0.9929 0.6871; 0.8316 0.2485 0.6876; 0.6657 0.1680 0.9357; 0.8342 0.4149 0.9375; 0.6731 0.4821 0.1848; 0.8552 0.7626 0.1785; 0.6693 0.6645 0.4677; 0.8355 0.9122 0.4373; 0.6868 0.5067 0.6893; 0.8388 0.7528 0.6943; 0.6675 0.6667 0.9432; 0.8341 0.9197 0.9360"}}, "run_times": ["one phase's search with PET-MAD, and its r²SCAN+rVV10 relaxations in our DFT code (96 atoms): 152 s on 4 vCPUs (AMD EPYC).", "one phase's search with PET-MAD, and its r²SCAN+rVV10 relaxations in our DFT code (96 atoms): 111 s on 8 vCPUs (AMD EPYC).", "one phase's r²SCAN+rVV10 relaxations in our DFT code as a clamped film, with starts and steps from PET-MAD (96 atoms): 79 s on 8 vCPUs (AMD EPYC).", "one route's r²SCAN+rVV10 relaxations and elastic bands in our DFT code, with starts and steps from PET-MAD (96 atoms): 700 s on 8 vCPUs (AMD EPYC 9755).", "r²SCAN+rVV10 single points in our DFT code, with a search for lower electronic states and Bader charges (96 atoms): 409 s on 8 vCPUs (AMD EPYC 9755).", "the phases, bands and saddle relaxed again in r²SCAN, in our DFT code, with steps from PET-MAD (96 atoms): 358 s on 8 vCPUs (AMD EPYC 9755).", "r²SCAN single points in our DFT code, with a search for lower electronic states (96 atoms): 220 s on 8 vCPUs (AMD EPYC 9755).", "the phases, bands and saddle relaxed again in PBEsol, in our DFT code, with steps from PET-MAD (96 atoms): 349 s on 8 vCPUs (AMD EPYC 9755).", "PBEsol single points in our DFT code, with a search for lower electronic states (96 atoms): 37 s on 8 vCPUs (AMD EPYC 9755).", "the phases, bands and saddle relaxed again in LDA, in our DFT code, with steps from PET-MAD (96 atoms): 337 s on 8 vCPUs (AMD EPYC 9755).", "LDA single points in our DFT code, with a search for lower electronic states (96 atoms): 33 s on 8 vCPUs (AMD EPYC 9755).", "HSE06 single points in our DFT code, with a search for lower electronic states (96 atoms): 21 s on one H100."]}